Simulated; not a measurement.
{"formula": "Na2CaHfH8", "space_group": "I-4", "property": "Bader charges", "method": {"name": "r²SCAN, with Bader's analysis of the density", "program": "our DFT code", "known_error": "In our tests on over 100 crystals, our DFT code's and VASP's mean charges of an element differed by 0.01 e in the median, and by about 0.3 e at most, in perchlorates, where our DFT code's match a calculation with all the electrons."}, "notes": ["A Bader charge is not an oxidation state: in a salt it's usually smaller, and in an alloy it also counts how the atoms share the space.", "Our own script averages the atoms' charges, and gives any maximum of the density on a bond between two like atoms of a non-metal or metalloid to those atoms.", "The values leave out spin–orbit coupling.", "The remaining notes are on the crystal's structure and ground state.", "The gap in r²SCAN is typically 20 to 30% too narrow, by our tests."], "values": {"mean_charges_e": {"Na": 0.85, "Ca": 1.52, "Hf": 2.13, "H": -0.67}, "mean_basin_volumes_Å3": {"Na": 9.9, "Ca": 13.8, "Hf": 12.6, "H": 11.9}}, "structure": {"cell": {"a": 5.398, "c": 9.723}, "sites": [["Na", "2a", 0, 0, 0], ["Na", "2c", 0, 0.5, 0.25], ["Ca", "2b", 0, 0, 0.5], ["Hf", "2d", 0, 0.5, 0.75], ["H", "8g", 0.1415, 0.3398, 0.9127], ["H", "8g", 0.1906, 0.2145, 0.6807]], "relaxed_in": "r²SCAN", "starting_structure": "a calculated one, made by putting other elements into a structure from the Materials Project or the Crystallography Open Database and relaxing it with the learned potential PET-OMat"}, "ground_state": {"method": "r²SCAN", "program": "our DFT code", "energy_above_hull_meV_per_atom": 69, "magnetic_order": "none"}, "run_times": {"this_property": ["Our DFT code, r²SCAN single point with Bader charges (12 atoms, 245 k-points): 23 s on 4 vCPUs (Intel Xeon)."]}}